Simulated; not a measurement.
{"formula": "Sr2VO3(PO4)", "space_group": "Cm", "property": "orbital make-up of the electronic states", "method": {"name": "r²SCAN, with Löwdin's projections of the states", "program": "our DFT code", "known_error": "In our tests on 61 crystals, our DFT code and VASP agreed within 0.05 eV on a centre and 1 point on a share nine times in ten, but another choice of orbitals often changes a share by 10 to 60% of itself, and typically moves a centre by 0.1 eV, or by 0.3 for an early metal's d and 0.7 for a metal's p."}, "notes": ["Our DFT code projects the states on free atoms' orbitals, made orthogonal by Löwdin's method, and our own script averages over energy, so counts and shares are approximate.", "A shell's centre is the mean energy of the middle 80% of its filled states, over all its element's atoms, and its marks are the means around their 10% and 90% points. Its count includes its share of the bonds, so a formally empty shell has one too.", "What a shell has below the lowest energy that is counted, as in the 2s bands of N, O and F, is left out, so its count can be short.", "Energies are from the valence-band top, and states are counted down to −12 eV. A shell may have gaps between its marks, so its centre is a mean and needn't be a level. Weight in a distant band can pull a mark far out, and the centre too.", "The shares of the highest filled and the lowest empty state are means over any states that are degenerate with them. Those within 0.3 eV can differ, since a flatter band nearby can outweigh that state.", "The rest of the states lies in shells that aren't named, such as most elements' outer s, or in no orbital, as between the atoms. Most metals' empty p shells aren't projected on, so their neighbours' counts and shares take in part of that weight.", "The empty d shell of Sr is projected on for the shares, and not for the counts.", "The d shell of Sr is wide enough to take in part of the neighbours' states, so its weight in the filled states can be too high.", "The remaining notes are on the crystal's structure and ground state.", "In our tests on thirteen oxides of pentavalent V, the gap in r²SCAN was from 13% narrower than the measured one to 30% wider, and more often wider."], "values": {"filled_shells": {"V 3d": {"electrons_per_atom": 2.9, "centre_eV": -3.17, "lower_mark_eV": -4.3, "upper_mark_eV": -2.3}, "P 3p": {"electrons_per_atom": 1.0, "centre_eV": -4.53, "lower_mark_eV": -5.9, "upper_mark_eV": -2.1}, "O 2p": {"electrons_per_atom": 5.0, "centre_eV": -2.18, "lower_mark_eV": -4.8, "upper_mark_eV": -0.4}}, "shares_within_0.3_eV_of_the_valence_band_top_percent": {"O 2p": 97, "Sr 4d": 2, "the rest": 1}, "shares_within_0.3_eV_of_the_conduction_band_bottom_percent": {"V 3d": 68, "O 2p": 26, "Sr 4d": 3, "the rest": 3}, "shares_of_the_highest_filled_state_percent": {"O 2p": 98, "Sr 4d": 1, "the rest": 1}, "shares_of_the_lowest_empty_state_percent": {"V 3d": 70, "O 2p": 22, "Sr 4d": 5, "the rest": 3}}, "structure": {"cell": {"a": 7.415, "b": 9.676, "c": 4.862, "beta": 100.67}, "sites": [["Sr", "4b", 0, 0.1964, 0], ["V", "2a", 0.2993, 0, 0.5773], ["P", "2a", 0.7253, 0, 0.412], ["O", "2a", 0.1497, 0, 0.2742], ["O", "2a", 0.5287, 0, 0.5021], ["O", "2a", 0.8671, 0, 0.6824], ["O", "4b", 0.2346, 0.3686, 0.2395], ["O", "4b", 0.267, 0.1428, 0.7602]], "relaxed_in": "r²SCAN", "starting_structure": "a calculated one from the Open Quantum Materials Database"}, "ground_state": {"method": "r²SCAN", "program": "our DFT code", "energy_above_hull_meV_per_atom": 37, "magnetic_order": "none"}, "run_times": {"this_property": ["Our DFT code, r²SCAN single point with density of states, 2 runs (11 atoms, 150 k-points, 1,200-point k-mesh for the density of states): 30 to 45 s each on 16 vCPUs (AMD EPYC).", "Of these, the runs added for the analysis of the shells (methods run: r²SCAN) used 8.0 vCPU-minutes.", "Of these, the runs added for the analysis of the band edges (methods run: r²SCAN) used 12 vCPU-minutes.", "A calculation may also rest on runs that weren't added for it."]}}